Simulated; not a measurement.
{"material": "Hf₅Sn₃ on AlGaN₂(000-1)", "family": "contacts to nitride semiconductors", "design": {"semiconductor": "AlGaN2", "face": "(000-1)", "contact": "Hf5Sn3"}, "name": "Hf₅Sn₃ on AlGaN₂(000-1)", "semiconductor": "AlGaN2", "semiconductor_face": "(000-1)", "contact": "Hf5Sn3", "contact_structure": "relaxed from COD 1523285", "contact_space_group": "P6_3/mcm", "spin": "none, so any magnetic order is left out", "terminating_element": null, "segregated_element": null, "method": "Periodic cells of alternating semiconductor and contact, each with two interfaces and its own orientation of the contact, which takes the strain. The learned potential PET-MAD chose each cell's endings and arrangement. Our DFT code then relaxed all but the semiconductor's middle in r²SCAN (PAW, 480 eV). A barrier joins r²SCAN's Fermi level to the bulk's HSE06 band edges through the electrostatic potential in that middle, with spin–orbit coupling in the valence edge. It is the named face's, and the interface energy is the mean of that face's and the opposite one's. The interface energy is against the bulk semiconductor and the strained contact, whose strain energy is the learned potential's, at the chemical potentials given, which are in the middle of any range that is left free, and against the pure element for any added atoms. That with no reservoir has each cell at the potentials that favour it least, of those that the two crystals allow with the difference between the two mixed elements held as given. A relaxation has settled once its forces are under 0.12 eV/Å and the next step promises under 0.03 eV, or once they are under 0.35 eV/Å and two steps have gained under 0.03 eV.", "check_against_measurements": {"summary": "This method failed its comparison with measurements on such contacts. Against published electron barriers of 13 contacts on GaN and AlN, it was 1.16 eV off (root mean square), though studies of n-type and p-type layers differ by more than that among themselves. Within one study, the difference between two contacts was 1.00 eV off, which is worse than the 0.42 eV of predicting none. AlGaN₂, BN, most compounds and interface energies are unchecked. That comparison came before the search was made to favour stoichiometric faces, and a rerun of most of its cases was still worse than predicting none. The calculated gaps of GaN and AlN are 3.15 and 5.61 eV, against a measured 3.43 (Liu et al., MRS Proceedings) and 6.02 (Physical Review B 82, 075208, 2010). So these values are this method's, and aren't known to be a real contact's.", "properties": {}}, "notes": ["with one cell, the barrier is that of the arrangement found, and another search could give a different one", "across this face the ordered alloy is a stack of pure planes, and each face is tried with only three of its four endings, so which parent compound's layer the contact meets, and a surplus of up to a plane, needn't be a preference", "on this polar face the barrier is rough, as the potential's slope in the semiconductor's middle is followed in a straight line to the face", "every interface is clean and at 0 K; the search lets the outer 3 to 4 Å of each crystal mix, which for a reactive metal can take up most or all of the contact, as that may be only 11 Å thick", "the search is short and can miss the lowest arrangement, and the barriers have no image lowering or band bending", "the k-mesh is shifted to leave out the zone's centre, so states at a band's very edge aren't sampled; a negative barrier means that the Fermi level lies in the band, and its size is rough", "VASP supplied the band edges' small steps from the k-mesh to the true extrema, and the spin–orbit shift", "the two mixed elements' chemical potentials differ as the energies of formation of AlN and GaN do, or as nearly as the contact allows", "in choosing the cells, any more or less N than a stoichiometric face has was priced at whichever end of the semiconductor's range of chemical potentials favours it least", "AlGaN₂ is an ordered crystal, which stands for the alloy with equal parts", "the search could add or remove outer atoms, so the element that meets the contact needn't be the one that usually ends this face"], "caution": "Some of these results are doubtful; see the notes after them.", "electron_barrier_eV": 1.67, "hole_barrier_eV": 2.51, "hse06_band_gap_eV": 4.18, "interface_energy_J_per_m2": 0.38, "interface_energy_with_no_reservoir_J_per_m2": 1.16, "values_are": "means over the cells", "cells_without_a_result": 0, "barrier_standard_error_eV": 0.27, "barrier_standard_error_is": "from the 0.27 eV by which such a contact's cells usually scatter", "chemical_potentials_against_the_elements_eV": {"Al": -2.6, "Ga": -0.65, "N": -0.65, "Hf": -0.38, "Sn": -0.64}, "cells": [{"contact_face": "(0001)", "contact_strains_percent": [-1.0, -1.0], "area_angstrom2": 60.0, "formula": "Al28Ga28Hf25N63Sn13", "electron_barrier_eV": 1.67, "hole_barrier_eV": 2.51, "interface_energy_J_per_m2": 0.38, "rough_electron_barrier_at_the_opposite_face_eV": 0.86, "depth_of_the_deepest_atom_whose_bonding_differs_from_the_bulks_angstrom": 5.4, "k_mesh": [4, 4, 1], "largest_force_eV_per_angstrom": 0.174, "relaxation_settled": true, "thickest_mixed_layer_angstrom": 1.5, "contact_atoms": 38, "contact_atoms_over_3.6_angstrom_from_the_semiconductors": 21, "structure_from_the_learned_potential": {"lattice_angstrom": [[6.291, 5.448, 0.0], [-7.864, 2.724, 0.0], [7.143, 1.617, 36.397]], "species": ["Hf", "Hf", "Sn", "Sn", "Hf", "Sn", "Hf", "Hf", "Hf", "Sn", "Sn", "Hf", "Hf", "N", "N", "N", "N", "N", "N", "N", "Hf", "Hf", "Ga", "Ga", "N", "N", "N", "N", "N", "N", "N", "Ga", "Ga", "Ga", "Ga", "Ga", "Al", "Al", "Al", "Al", "Al", "Al", "Al", "N", "N", "N", "N", "N", "N", "N", "Ga", "Ga", "Ga", "Ga", "Ga", "Ga", "Ga", "N", "N", "N", "N", "N", "N", "N", "Al", "Al", "Al", "Al", "Al", "Al", "Al", "N", "N", "N", "N", "N", "N", "N", "Ga", "Ga", "Ga", "Ga", "Ga", "Ga", "Ga", "N", "N", "N", "N", "N", "N", "N", "Al", "Al", "Al", "Al", "Al", "Al", "Al", "N", "N", "N", "N", "N", "N", "N", "Ga", "Ga", "Ga", "Ga", "Ga", "Ga", "Ga", "N", "N", "N", "N", "N", "N", "N", "Al", "Al", "Al", "Al", "Al", "Al", "Al", "N", "N", "N", "N", "N", "N", "N", "Hf", "Sn", "Sn", "Hf", "Hf", "Hf", "Hf", "Sn", "Sn", "Sn", "Hf", "Hf", "Hf", "Hf", "Hf", "Sn", "Sn", "Sn", "Hf", "Hf", "Hf", "Hf", "Hf"], "cartesian_positions_angstrom": [[-4.473, 0.006, -15.76], [0.725, 2.441, -15.696], [-0.967, 4.841, -15.455], [-5.003, 3.132, -15.302], [-3.835, 5.85, -15.53], [-1.628, 0.547, -15.327], [-5.68, 3.119, -12.214], [-1.905, 3.461, -12.838], [2.934, 5.782, -12.853], [-1.934, 6.918, -13.346], [1.38, 3.346, -13.149], [-4.103, 5.926, -11.09], [-2.345, 8.531, -10.798], [-3.744, 3.878, -11.659], [-0.488, 4.105, -11.69], [-2.022, 1.62, -11.956], [1.493, 6.706, -11.513], [-6.712, 3.614, -10.541], [2.319, 3.938, -9.862], [-2.514, 6.622, -10.067], [-3.402, 2.277, -10.389], [0.732, 5.058, -10.453], [-6.409, 3.717, -8.559], [-1.802, 6.415, -8.298], [1.485, 2.657, -7.392], [-4.621, 2.879, -8.835], [-0.052, 5.489, -8.38], [3.046, 5.564, -7.282], [-1.67, 2.802, -7.272], [-7.856, 2.769, -7.523], [-3.289, 5.543, -7.344], [2.957, 3.788, -8.044], [-1.708, 1.01, -8.191], [-0.076, 3.699, -7.711], [-3.414, 3.645, -7.543], [1.443, 6.746, -7.547], [-4.748, 2.686, -5.363], [-3.184, 5.506, -5.427], [-1.613, 2.713, -5.376], [-0.004, 5.479, -5.055], [0.015, 0.041, -5.563], [1.591, 2.669, -5.462], [3.166, 5.454, -5.403], [-6.304, 3.617, -4.846], [3.102, 3.644, -4.842], [-3.166, 3.667, -4.834], [-1.581, 6.392, -4.894], [-1.556, 0.91, -4.85], [0.001, 3.635, -4.916], [1.594, 6.322, -4.744], [-6.291, 3.632, -2.846], [3.145, 3.632, -2.846], [-3.145, 3.632, -2.846], [-1.573, 6.356, -2.846], [-1.573, 0.908, -2.846], [0.0, 3.632, -2.846], [1.573, 6.356, -2.846], [-4.718, 2.724, -2.178], [-3.145, 5.448, -2.178], [-1.573, 2.724, -2.178], [0.0, 5.448, -2.178], [0.0, 0.0, -2.178], [1.573, 2.724, -2.178], [3.145, 5.448, -2.178], [-4.718, 2.724, -0.286], [-3.145, 5.448, -0.286], [-1.573, 2.724, -0.286], [0.0, 5.448, -0.286], [0.0, 0.0, -0.286], [1.573, 2.724, -0.286], [3.145, 5.448, -0.286], [-6.291, 3.632, 0.286], [3.145, 3.632, 0.286], [-3.145, 3.632, 0.286], [-1.573, 6.356, 0.286], [-1.573, 0.908, 0.286], [0.0, 3.632, 0.286], [1.573, 6.356, 0.286], [-6.291, 3.632, 2.252], [3.145, 3.632, 2.252], [-3.145, 3.632, 2.252], [-1.573, 6.356, 2.252], [-1.573, 0.908, 2.252], [0.0, 3.632, 2.252], [1.573, 6.356, 2.252], [-4.718, 2.724, 2.919], [-3.145, 5.448, 2.919], [-1.573, 2.724, 2.919], [0.0, 5.448, 2.919], [0.0, 0.0, 2.919], [1.573, 2.724, 2.919], [3.145, 5.448, 2.919], [-4.718, 2.726, 4.808], [-3.15, 5.443, 4.809], [-1.568, 2.723, 4.807], [0.001, 5.449, 4.806], [0.006, -0.0, 4.813], [1.576, 2.724, 4.802], [3.143, 5.45, 4.809], [-6.285, 3.64, 5.397], [3.139, 3.632, 5.395], [-3.143, 3.625, 5.395], [-1.576, 6.349, 5.386], [-1.574, 0.908, 5.386], [0.008, 3.631, 5.394], [1.569, 6.359, 5.394], [0.009, 3.626, 7.341], [3.131, 3.628, 7.342], [1.564, 6.355, 7.342], [-3.143, 3.632, 7.344], [-1.567, 6.348, 7.335], [-1.574, 0.917, 7.336], [-6.285, 3.645, 7.347], [-7.86, 2.725, 7.981], [3.141, 5.446, 8.005], [-3.155, 5.453, 8.009], [-1.565, 2.737, 8.032], [0.003, 5.43, 8.034], [-4.718, 2.724, 8.033], [1.567, 2.727, 8.085], [-0.009, -0.0, 9.843], [3.153, 5.45, 9.87], [-3.133, 5.46, 9.875], [-1.551, 2.736, 9.913], [0.002, 5.422, 9.916], [-4.725, 2.723, 9.907], [1.561, 2.734, 9.987], [-1.575, 0.912, 10.377], [-1.556, 6.366, 10.388], [-3.139, 3.646, 10.492], [1.578, 6.339, 10.5], [-6.319, 3.614, 10.512], [3.17, 3.646, 10.55], [-0.008, 3.633, 10.668], [-3.24, 3.637, 12.585], [-1.628, 0.976, 12.592], [-1.551, 6.279, 12.604], [1.6, 6.388, 12.599], [-6.277, 3.567, 12.611], [3.23, 3.631, 12.657], [0.01, 3.582, 12.883], [1.941, 4.784, 15.101], [-2.316, 4.804, 15.215], [-0.142, 1.095, 15.217], [-3.128, 2.002, 15.451], [-5.21, 4.557, 15.382], [-0.063, 6.858, 15.379], [-0.134, 3.563, 16.654], [4.518, 4.492, 16.497], [2.4, 3.206, 18.096], [-1.094, 5.933, 18.069], [-1.674, 1.548, 18.14], [-6.685, 3.298, 18.048], [1.828, 6.148, 18.103], [-3.305, 3.946, 18.169], [-0.122, 3.596, 19.714], [4.59, 4.455, 19.627]]}, "structure_relaxed_in_r2scan": {"lattice_angstrom": [[6.291, 5.448, 0.0], [-7.864, 2.724, 0.0], [6.928, 2.116, 36.339]], "species": ["Hf", "Hf", "Sn", "Sn", "Hf", "Sn", "Hf", "Hf", "Hf", "Sn", "Sn", "Hf", "Hf", "N", "N", "N", "N", "N", "N", "N", "Hf", "Hf", "Ga", "Ga", "N", "N", "N", "N", "N", "N", "N", "Ga", "Ga", "Ga", "Ga", "Ga", "Al", "Al", "Al", "Al", "Al", "Al", "Al", "N", "N", "N", "N", "N", "N", "N", "Ga", "Ga", "Ga", "Ga", "Ga", "Ga", "Ga", "N", "N", "N", "N", "N", "N", "N", "Al", "Al", "Al", "Al", "Al", "Al", "Al", "N", "N", "N", "N", "N", "N", "N", "Ga", "Ga", "Ga", "Ga", "Ga", "Ga", "Ga", "N", "N", "N", "N", "N", "N", "N", "Al", "Al", "Al", "Al", "Al", "Al", "Al", "N", "N", "N", "N", "N", "N", "N", "Ga", "Ga", "Ga", "Ga", "Ga", "Ga", "Ga", "N", "N", "N", "N", "N", "N", "N", "Al", "Al", "Al", "Al", "Al", "Al", "Al", "N", "N", "N", "N", "N", "N", "N", "Hf", "Sn", "Sn", "Hf", "Hf", "Hf", "Hf", "Sn", "Sn", "Sn", "Hf", "Hf", "Hf", "Hf", "Hf", "Sn", "Sn", "Sn", "Hf", "Hf", "Hf", "Hf", "Hf"], "cartesian_positions_angstrom": [[-4.144, -0.696, -15.832], [1.05, 1.773, -15.518], [-0.628, 4.221, -15.491], [-4.668, 2.448, -14.947], [-3.483, 5.206, -15.434], [-1.318, -0.101, -15.437], [-5.484, 3.073, -12.067], [-1.722, 3.571, -12.785], [3.203, 5.909, -12.99], [-1.871, 6.739, -13.119], [1.674, 3.304, -13.132], [-3.954, 5.826, -10.913], [-2.053, 8.536, -10.694], [-3.591, 3.856, -11.658], [-0.167, 4.143, -11.797], [-1.798, 1.614, -11.86], [1.739, 6.634, -11.664], [-6.348, 3.396, -10.234], [2.414, 3.866, -9.792], [-2.408, 6.714, -9.979], [-3.171, 2.211, -10.42], [0.96, 5.112, -10.393], [-6.3, 3.608, -8.172], [-1.71, 6.398, -8.218], [1.525, 2.689, -7.298], [-4.803, 2.788, -7.264], [0.002, 5.398, -8.363], [3.141, 5.498, -7.225], [-1.617, 2.788, -7.218], [-7.862, 2.724, -7.387], [-3.196, 5.521, -7.308], [3.049, 3.727, -7.956], [-1.617, 0.989, -8.103], [-0.046, 3.625, -7.756], [-3.199, 3.731, -8.117], [1.8, 6.56, -8.185], [-4.753, 2.761, -5.422], [-3.172, 5.453, -5.442], [-1.626, 2.724, -5.374], [-0.002, 5.479, -5.108], [-0.008, 0.026, -5.491], [1.58, 2.696, -5.408], [3.155, 5.457, -5.391], [-6.323, 3.635, -4.796], [3.128, 3.634, -4.804], [-3.173, 3.649, -4.795], [-1.582, 6.369, -4.846], [-1.569, 0.913, -4.798], [-0.004, 3.654, -4.837], [1.566, 6.376, -4.81], [-6.291, 3.632, -2.846], [3.145, 3.632, -2.846], [-3.145, 3.632, -2.846], [-1.573, 6.356, -2.846], [-1.573, 0.908, -2.846], [0.0, 3.632, -2.846], [1.573, 6.356, -2.846], [-4.718, 2.724, -2.178], [-3.145, 5.448, -2.178], [-1.573, 2.724, -2.178], [0.0, 5.448, -2.178], [0.0, 0.0, -2.178], [1.573, 2.724, -2.178], [3.145, 5.448, -2.178], [-4.718, 2.724, -0.286], [-3.145, 5.448, -0.286], [-1.573, 2.724, -0.286], [0.0, 5.448, -0.286], [0.0, 0.0, -0.286], [1.573, 2.724, -0.286], [3.145, 5.448, -0.286], [-6.291, 3.632, 0.286], [3.145, 3.632, 0.286], [-3.145, 3.632, 0.286], [-1.573, 6.356, 0.286], [-1.573, 0.908, 0.286], [0.0, 3.632, 0.286], [1.573, 6.356, 0.286], [-6.291, 3.632, 2.252], [3.145, 3.632, 2.252], [-3.145, 3.632, 2.252], [-1.573, 6.356, 2.252], [-1.573, 0.908, 2.252], [0.0, 3.632, 2.252], [1.573, 6.356, 2.252], [-4.718, 2.724, 2.919], [-3.145, 5.448, 2.919], [-1.573, 2.724, 2.919], [0.0, 5.448, 2.919], [0.0, 0.0, 2.919], [1.573, 2.724, 2.919], [3.145, 5.448, 2.919], [-4.719, 2.725, 4.815], [-3.147, 5.448, 4.818], [-1.574, 2.724, 4.814], [-0.002, 5.448, 4.814], [-0.0, 0.001, 4.823], [1.573, 2.723, 4.81], [3.142, 5.449, 4.817], [-6.287, 3.638, 5.388], [3.14, 3.63, 5.385], [-3.147, 3.63, 5.385], [-1.572, 6.352, 5.383], [-1.578, 0.911, 5.381], [0.002, 3.63, 5.381], [1.568, 6.359, 5.384], [0.008, 3.628, 7.342], [3.127, 3.626, 7.352], [1.564, 6.357, 7.349], [-3.149, 3.63, 7.351], [-1.569, 6.346, 7.353], [-1.58, 0.918, 7.349], [-6.284, 3.645, 7.358], [-7.862, 2.729, 7.954], [3.135, 5.443, 7.99], [-3.159, 5.447, 7.99], [-1.567, 2.742, 8.007], [0.009, 5.431, 8.014], [-4.719, 2.72, 8.024], [1.561, 2.729, 8.059], [-0.009, 0.001, 9.837], [3.15, 5.443, 9.879], [-3.131, 5.454, 9.88], [-1.552, 2.738, 9.907], [-0.003, 5.424, 9.92], [-4.725, 2.722, 9.928], [1.54, 2.73, 9.986], [-1.58, 0.917, 10.333], [-1.556, 6.37, 10.33], [-3.134, 3.639, 10.474], [1.58, 6.339, 10.492], [-6.321, 3.612, 10.469], [3.16, 3.631, 10.491], [-0.023, 3.641, 10.626], [-3.228, 3.638, 12.561], [-1.606, 0.878, 12.564], [-1.586, 6.36, 12.575], [1.604, 6.377, 12.578], [-6.24, 3.627, 12.569], [3.145, 3.567, 12.578], [0.05, 3.596, 12.856], [2.051, 4.777, 15.139], [-2.224, 4.783, 15.16], [-0.019, 1.055, 15.181], [-2.888, 1.947, 15.422], [-5.111, 4.534, 15.336], [0.048, 6.845, 15.426], [-0.083, 3.519, 16.655], [4.675, 4.455, 16.486], [2.513, 3.123, 18.019], [-0.99, 5.879, 18.126], [-1.574, 1.474, 18.194], [-6.638, 3.228, 17.996], [1.932, 6.116, 18.238], [-3.19, 3.871, 18.024], [0.124, 3.523, 19.71], [4.576, 4.35, 19.682]]}}], "notes_on_the_results": {"notes": ["in cell 1 the two interfaces together hold much more N than the semiconductor's formula gives, as the search could add and remove atoms; a real contact with less N to draw on could have another barrier", "the search could add or remove atoms at the chemical potentials given, as if from a reservoir, and the interface energy includes what that gained; had the two crystals been their only source, with pure elements left over or the alloy's proportions shifted, the same cells would give 1.16 J/m², or less if those elements reacted in turn"]}, "run_times": ["structure search with the learned potential PET-MAD (157 atoms): 1,112 s on 16 vCPUs (AMD EPYC).", "r²SCAN relaxation in our DFT code (157 atoms): 491 s on 16 vCPUs (Intel Xeon).", "r²SCAN single point in our DFT code (157 atoms): 1,341 s on 16 vCPUs (Intel Xeon)."]}